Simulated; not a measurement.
{"series": "Capture at the levels of O_As–Se_As in zinc-blende GaAs", "what_changes": "the charge", "about": "These values are gathered from the members' own records, and the series may have further members that aren't given here. A pair of members is compared in the methods that have both. The methods disagree on it if two put it in opposite orders, each by more than any stated margin, and it's otherwise too close to tell if one is within that margin. Signs are counted likewise. A percentage is null where the mean size is within the margin. Agreement between methods doesn't show that they're right.", "quantities": [{"quantity": "the level above the valence band, in eV", "methods_and_checks": ["DFT, in supercells of 120 to 224 sites, with the screened hybrid HSE06, r²SCAN with 1/ε∞ of exact exchange (DD-r²SCAN), the middle-range hybrid HISS and plain r²SCAN. Each has its own band edges and its own curves, along the line between the two charges' minima. A small v is a vacancy. HSE06's levels passed their lab check, missing 55 measured ones, mostly in Si, Ge and GaN, by 0.13 eV on average (10% of the gap), while HISS's and r²SCAN's failed it. HSE06's differences within a host missed by 0.14 eV, nearly their own mean size, its only three in oxides were about 0.4 eV too shallow, and no gate oxide or silicon nitride was checked."], "members": [{"member": "(+2/+1)", "note": "+1 is never the stable charge. Its own record has further notes.", "HSE06": 0.85, "DD-r²SCAN": 0.79, "HISS": 1.06, "r²SCAN": 0.58}, {"member": "(+1/0)", "note": "+1 is never the stable charge. Its own record has further notes. It's outside the gap in r²SCAN.", "HSE06": 0.04, "DD-r²SCAN": 0.03, "r²SCAN": -0.16}]}, {"quantity": "the mean of the two charges' relaxation energies, in eV", "methods_and_checks": ["DFT, in supercells of 120 to 224 sites, with the screened hybrid HSE06, r²SCAN with 1/ε∞ of exact exchange (DD-r²SCAN), the middle-range hybrid HISS and plain r²SCAN. Each has its own band edges and its own curves, along the line between the two charges' minima. A small v is a vacancy. These missed their lab check: 20 in HSE06, mostly in GaN, were too large by 0.17 eV on average (53% of their mean), as an offset and not a factor, though changes within a host were good to 28%."], "members": [{"member": "(+2/+1)", "note": "+1 is never the stable charge. Its own record has further notes."}, {"member": "(+1/0)", "note": "+1 is never the stable charge. Its own record has further notes. HSE06's, DD-r²SCAN's, HISS's and r²SCAN's rest on an extended curve."}]}, {"quantity": "the classical barrier to capturing an electron, in eV, where the level is in the gap and the curves give one under 2.5", "methods_and_checks": ["DFT, in supercells of 120 to 224 sites, with the screened hybrid HSE06, r²SCAN with 1/ε∞ of exact exchange (DD-r²SCAN), the middle-range hybrid HISS and plain r²SCAN. Each has its own band edges and its own curves, along the line between the two charges' minima. A small v is a vacancy. These missed their lab check: half of 16 in HSE06 were 0.12 to 2.3 eV where the measured activation energy is under 0.09, so a high one doesn't show that the real capture is slow."], "members": [{"member": "(+2/+1)", "note": "+1 is never the stable charge. Its own record has further notes. HSE06's is not found, as the level stops moving."}, {"member": "(+1/0)", "note": "+1 is never the stable charge. Its own record has further notes. HSE06's rests on an extended curve."}]}, {"quantity": "the classical barrier to capturing a hole, in eV, where the level is in the gap and the curves give one under 2.5", "methods_and_checks": ["DFT, in supercells of 120 to 224 sites, with the screened hybrid HSE06, r²SCAN with 1/ε∞ of exact exchange (DD-r²SCAN), the middle-range hybrid HISS and plain r²SCAN. Each has its own band edges and its own curves, along the line between the two charges' minima. A small v is a vacancy. These missed their lab check: half of 16 in HSE06 were 0.12 to 2.3 eV where the measured activation energy is under 0.09, so a high one doesn't show that the real capture is slow."], "members": [{"member": "(+2/+1)", "note": "+1 is never the stable charge. Its own record has further notes. HSE06's, DD-r²SCAN's and r²SCAN's rest on an extended curve.", "DD-r²SCAN": 0.08, "r²SCAN": 0.03}, {"member": "(+1/0)", "note": "+1 is never the stable charge. Its own record has further notes. HSE06's and DD-r²SCAN's rest on an extended curve.", "HISS": 0.07}]}]}